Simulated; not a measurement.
{"formula": "La5Cu4AuAl15", "space_group": "I4mm", "property": "surface energy and work function", "of": {"face": "(0 0 1)", "terminations": ["La, with Al at 1.02 Å, 2 Al at 2.66 Å, Cu at 3.88 Å, La at 5.33 Å, Al at 6.31 Å, 2 Al at 7.98 Å, Cu at 9.19 Å, La at 10.64 Å, Al at 11.62 Å, 2 Al at 13.28 Å, Cu at 14.49 Å, La at 15.95 Å, Al at 16.92 Å, 2 Al at 18.59 Å and Cu at 19.80 Å beneath it as cut", "Au, with 2 Al at 1.38 Å beneath it as cut"]}, "method": {"name": "r²SCAN on a slab", "program": "dft", "known_error": "In our r²SCAN tests, work functions were 0.2 eV too low on average and up to 0.7 (37 faces of 16 crystals), and five elements' mean surface energies within 21% of measurement; compounds' are untested."}, "notes": ["The surface stress is rough: in our test on one face of a metal, it went from 0.8 to 1.9 N/m with the mesh and the thickness.", "The cut breaks 21.6 La–Al (3.59 Å), 21.6 La–Au (3.39 Å) and 5.4 Au–Al (2.52 Å) bonds per nm², for the two new faces together.", "The slab's two sides differ, so its energy and stress are their means, and any pair of numbers is in the order of the terminations.", "The slab is bare and stoichiometric. A learned potential (PET-OMat) chose its cut and starting positions, from which r²SCAN relaxed it, with its middle held. A reconstruction may have been missed, and no other thickness was tried.", "The values leave out spin–orbit coupling."], "structure": {"cell": {"a": 4.307, "c": 53.507}, "sites": [["La", "2a", 0, 0, 0], ["La", "2a", 0, 0, 0.1988], ["La", "2a", 0, 0, 0.3971], ["La", "2a", 0, 0, 0.5996], ["La", "2a", 0, 0, 0.798], ["Cu", "2a", 0, 0, 0.0726], ["Cu", "2a", 0, 0, 0.2709], ["Cu", "2a", 0, 0, 0.6718], ["Cu", "2a", 0, 0, 0.87], ["Au", "2a", 0, 0, 0.472], ["Al", "2a", 0, 0, 0.118], ["Al", "2a", 0, 0, 0.3162], ["Al", "2a", 0, 0, 0.5191], ["Al", "2a", 0, 0, 0.7172], ["Al", "2a", 0, 0, 0.9154], ["Al", "4b", 0, 0.5, 0.0498], ["Al", "4b", 0, 0.5, 0.1491], ["Al", "4b", 0, 0.5, 0.2482], ["Al", "4b", 0, 0.5, 0.3473], ["Al", "4b", 0, 0.5, 0.4463]], "relaxed_in": "r²SCAN", "starting_structure": "a calculated one from the Materials Project", "slab": {"atoms": 25, "thickness_A": 26.8, "surface_cell": {"a": 4.31, "b": 4.31, "gamma": 90.0}}}, "values": {"mean_surface_energy_J_per_m2": 1.5, "work_function_eV": [2.59, 4.61], "mean_tensile_surface_stress_averaged_over_directions_N_per_m": 0.5, "outer_atoms_move_out_from_slab_middle_A": [{"La": -0.22}, {"Au": -0.08}]}, "ground_state": {"method": "r²SCAN", "program": "dft", "energy_above_hull_meV_per_atom": 2, "magnetic_order": "none"}, "notes_on_the_results": {"notes": ["Another cut of this face gives 1.45 J/m², as the mean of its two sides."]}, "run_times": {"this_property": ["The learned potential PET-OMat, first guess at the structure, which DFT may not use (25 atoms): 9 s on 4 vCPUs (AMD EPYC).", "The learned potential PET-OMat, screening and relaxations of candidate slabs, 4 runs: from 40 s (at most 112 atoms, 1 face) to 2.7 min (at most 112 atoms, 12 faces) on 16 vCPUs (Intel Xeon), summing to 5.2 min.", "r²SCAN relaxation in a fixed cell, 5 runs (cell with vacuum): from 25 s (25 atoms, 81 k-points, 4 steps) to 8.9 min (100 atoms, 12 k-points, 6 steps) on 16 vCPUs (Intel Xeon), summing to 22 min.", "r²SCAN single point, 8 runs: from 29 s (25 atoms, 169 k-points, cell with vacuum) to 8.4 min (75 atoms, 39 k-points, cell with vacuum) on 16 vCPUs (Intel Xeon), summing to 33 min.", "Together these used 16 vCPU-hours.", "These runs were for 5 cuts of its faces together."]}}